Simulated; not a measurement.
{"formula": "Ag3NiPd3O8", "space_group": "C2/m", "property": "magnetic moments under pressure", "method": {"name": "r²SCAN+U (U = 2.4 eV on Ni), from cells of slightly less and more volume with the shape and atoms relaxed, at 0 K", "program": "dft", "known_error": "In our tests of r²SCAN on three strongly magnetic metals, the net moment's fall with pressure was within 12% of the measured one in two of them, but three times too small in YFe₂, and in 29 crystals whose d ln m/d ln V was 1 or more, another meta-GGA found no magnetic order in half, and typically differed by a factor of two in the rest."}, "notes": ["The remaining notes are on the crystal's structure and ground state.", "r²SCAN+U can choose the wrong magnetic order, or give one to a crystal that really has none."], "caution": "Some of these results are doubtful; see the notes after them.", "values": {"log_moment_slope_with_log_volume": -0.44, "hydrostatic_bulk_modulus_GPa": 89.4}, "structure": {"cell": {"a": 10.59, "b": 6.074, "c": 6.277, "beta": 113.9}, "sites": [["Ag", "2a", 0, 0, 0], ["Ag", "4e", 0.25, 0.25, 0], ["Ni", "2c", 0, 0, 0.5], ["Pd", "2d", 0, 0.5, 0.5], ["Pd", "4f", 0.25, 0.25, 0.5], ["O", "4i", 0.2138, 0, 0.6918], ["O", "4i", 0.2926, 0, 0.3141], ["O", "8j", 0.0425, 0.2491, 0.3188]], "relaxed_in": "r²SCAN+U (U = 2.4 eV on Ni)", "starting_structure": "a calculated one from the Alexandria database"}, "ground_state": {"method": "r²SCAN+U", "program": "dft", "energy_above_hull_meV_per_atom": 113, "magnetic_order": "ferromagnetic", "kind_of_order_is_decided_in_this_method": false}, "notes_on_the_results": {"notes": ["With 2% less and more volume (steps of 0.02 in ln V), and the shape and atoms relaxed, in the same magnetic order, the pressure changes by +1.80 and −1.78 GPa, which is a bulk modulus of 89.4 GPa. Each 1% of volume changes a by 0.29%, b by 0.06% and c by −0.32%, and the angles too.", "The integral of the spin density's size, which is 0.15 μB per atom, changes by +0.65% when squeezed and by −1.11% when stretched, so d ln m/d ln V is −0.44. The net moment changes by −0.011 and +0.020 μB per formula unit.", "In this method a strain lowers the structure's energy, so it is mechanically unstable, and these results are for it with its symmetry kept.", "The remaining notes are on the crystal's structure and ground state.", "The magnetic order is undecided, since the lowest states are too close to rank with confidence.", "The crystal comes out as a metal with its U, which suits insulators: a U favours moments, and an order of charges or orbitals that would open a gap can be missed."]}, "run_times": {"this_property": ["r²SCAN+U relaxation in a fixed cell, 9 runs (15 atoms, 448 k-points, spin-polarised): from 66 s (3 steps) to 2.2 min (4 steps) on 16 vCPUs (Intel Xeon), summing to 14 min."]}}